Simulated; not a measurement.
{"formula": "Ca2WMoO6", "space_group": "C2/m", "property": "a calculation that gave no result", "of": {"calculation": "the spins' linear response", "settings": {"transition": "Curie", "functional": "r2SCAN"}}, "method": {"name": "the spins' linear response, for the crystal as relaxed in r²SCAN+U (U = 3 eV on W and 2.7 eV on Mo)", "program": "dft"}, "notes": ["The remaining notes are on the crystal's structure and ground state.", "The gap in r²SCAN+U may be too narrow, but a U on Mo or W can also open a gap in a crystal that is really a metal.", "The magnetic orders were compared without spin–orbit coupling, which is strong on W, and can change which is lowest.", "r²SCAN+U can choose the wrong magnetic order, or give one to a crystal that really has none."], "caution": "The crystal's structure or ground state is in some doubt; see the notes after the results.", "structure": {"cell": {"a": 9.555, "b": 5.643, "c": 5.609, "beta": 125.7}, "sites": [["Ca", "4i", 0.2508, 0, 0.7771], ["W", "2a", 0, 0, 0], ["Mo", "2d", 0, 0.5, 0.5], ["O", "4i", 0.2349, 0, 0.3418], ["O", "8j", 0.0609, 0.2445, 0.8172]], "relaxed_in": "r²SCAN+U (U = 3 eV on W and 2.7 eV on Mo)", "starting_structure": "a calculated one from the Alexandria database"}, "ground_state": {"method": "r²SCAN+U", "program": "dft", "energy_above_hull_meV_per_atom": 45, "magnetic_order": "ferrimagnetic", "kind_of_order_is_decided_in_this_method": false}, "notes_on_the_results": {"notes": ["The calculation in r²SCAN gave no ordering temperature. The response leaves out the U with which the crystal was relaxed. In this calculation its electrons settled in a metallic state, which is probably not their lowest, so there are no values.", "The remaining notes are on the crystal's structure and ground state.", "Another structure of this formula, one from the Materials Project in space group P2_1/c, lies 26 meV per atom below the crystal.", "The lowest calculated mixture of competing phases rests on the fitted energy of Mo, with which that metal's compounds are usually off by 0.1 eV for each of its atoms, and seldom by over 0.3. Alloys and other metal-rich compounds of Mo are left out in r²SCAN+U, and one of them might lower the mixture.", "The magnetic order is undecided, since the runs disagree on how the lowest states rank.", "Against the structure on which the magnetic orders were first compared, the lowest one's relaxation strains the crystal by up to 1.9% and shifts atoms by up to 0.05 Å."]}, "run_times": {"this_calculation": ["r²SCAN single point (10 atoms, 5×5×5 k-mesh, spin-polarised, light settings): 42 s on 4 vCPUs (Intel Xeon)."]}}